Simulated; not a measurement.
{"property": "migration barrier, by several methods", "host": "Al2O3", "host_structure": "corundum", "defect": "interstitial Mo", "charge": 3, "unpaired_electrons": 3, "definition": "The highest point of the lowest path that was found on which the guest can travel without end in at least one direction, counted from the defect's lowest form (a form is a relaxed local minimum), at a fixed charge and spin. As for diffusion in equilibrium, the path needn't pass through that form, though a guest that starts there has to get out of it first. The guest may take a host atom's site while that atom stays beside it (within 3.3 Å for the lowest form, unless the path has a lower one, and about 4.7 Å on the way, or 0.3 Å more in the larger cell). It leaves out the energy to form the defect, and any trapping at others. That path is r²SCAN's, for travel along [0 0 1]. A rough first look in r²SCAN tried the charges +6, +5, +4, +3 and +2. This one was taken as the lowest of those over part of the gap. It needn't be the stable one at a given Fermi level.", "in_every_method": "The structures are r²SCAN's, in fixed supercells on the host's r²SCAN lattice, and the other methods' values are at those. A method shares the doubts of those that it builds on. There is no zero-point, thermal or spin–orbit term, and the two functionals have no added dispersion term. The number of unpaired electrons is held. A charged cell has a uniform background, and no correction, which would nearly cancel in a barrier.", "check_against_measurements": "The only measured barriers of interstitials in oxides were of H, Li and He in TiO₂, SnO₂ and In₂O₃. The methods agreed far better with each other than with those. The search can miss a lower form or path, which no later method would mend, and a measured barrier can include trapping or be along a harder direction.", "methods": [{"method": "r²SCAN", "program": "dft", "how": "Plane-wave PAW DFT, on the host's r²SCAN lattice, with the supercell fixed and all atoms free. Forms were relaxed from many starts and joined by climbing-image elastic bands, in r²SCAN at 420 eV, in 80 sites with one mean-value k-point. The search then went on from its low forms and hops in 270 sites with the Γ point. In all it took 271 relaxations and 256 bands in r²SCAN. r²SCAN's barrier is from single points on the deciding structures, at 520 eV with one mean-value k-point. Those runs were made earlier, and aren't among the times below.", "known_error": "It missed 5 measured barriers in oxides by 0.42 eV on average (at worst 1.16 too low).", "doubts": ["Some of these results are doubtful; see the notes after them."], "barrier_eV": 3.73, "notes_on_the_results": {"doubts": ["1 of the search's elastic bands or relaxations gave no result, which could hide a lower path."]}}, {"method": "HSE06", "program": "dft", "how": "r²SCAN's value, plus the change from r²SCAN to HSE06 in self-consistent single points, in 80 sites at 520 eV with one mean-value k-point.", "known_error": "It missed 5 measured barriers in oxides by 0.44 eV on average (at worst 1.17 too low).", "barrier_eV": 3.75}, {"method": "RPA+ on r²SCAN's orbitals", "program": "dft", "how": "r²SCAN's value, plus the change from r²SCAN to exact exchange with random-phase correlation and a local short-range correction, evaluated once on r²SCAN's orbitals. That is for the whole cell of 80 sites at 500 eV, without the cores' correlation, at the one k-point (½, ½, 0).", "known_error": "It missed 5 measured barriers in oxides by 0.47 eV on average (at worst 1.16 too low). Another k-point moved its change by up to 0.24 eV in a test with a small gap, and by 0.03 or less in four others.", "barrier_eV": 3.85, "each_run_with_its_scf": ["7.6 minutes on 32 vCPUs, with 18 GiB", "8.9 minutes on 32 vCPUs, with 18 GiB"]}, {"method": "RPA+ on HSE06's orbitals", "program": "dft", "how": "HSE06's value, plus the change from HSE06 to exact exchange with random-phase correlation and a local short-range correction, evaluated once on HSE06's orbitals. That is for the whole cell of 80 sites at 500 eV, without the cores' correlation, at the one k-point (½, ½, 0).", "known_error": "It missed 5 measured barriers in oxides by 0.47 eV on average (at worst 1.16 too low). Other k-points moved its change by up to 0.05 eV in five hops in Si and Ge.", "barrier_eV": 3.86, "each_run_with_its_scf": ["10.9 minutes on 32 vCPUs, with 26 GiB", "10.3 minutes on 32 vCPUs, with 26 GiB"]}, {"method": "CCSD(T) embedded in RPA+", "program": "dft", "how": "The value in RPA+ on HSE06's orbitals, plus the change when coupled cluster with singles, doubles and perturbative triples replaces it for a region around the defect, in the same cell and at the same k-point. It keeps about 8 to 11 virtual natural orbitals for each occupied one, with an MP2 correction for more. The rest of the crystal stays in RPA+.", "known_error": "It missed 5 measured barriers in oxides by 0.46 eV on average (at worst 1.13 too low). A larger region or more virtual orbitals moved it by up to 0.03 eV in five simple closed-shell hops.", "why_null": "It wasn't run, since a region of whole shells, with all the nearest neighbours of the atoms that change, would have over about 33 occupied orbitals, the limit that was set for these machines' memory.", "barrier_eV": null}], "structures": {"about": "r²SCAN's places in the smaller cell, in Å, of the atoms near the change, at the minimum and then at the saddle, where like atoms are paired by nearness. The saddle needn't lie beside the minimum, so the arrows needn't show a single hop, and an atom's periodic image may be nearer to the guest than the place that is shown.", "unit_cell_ang": [[4.759, 0.0, 0.0], [-2.379, 4.121, 0.0], [0.0, 0.0, 12.995]], "supercell_ang": [[4.759, 8.242, 0.0], [-4.759, 8.242, 0.0], [0.0, -5.495, 8.663]], "atoms": ["Mo 0.00 0.00 0.00 → 0.03 -0.01 1.61", "Al -2.46 1.42 -0.23 → -1.56 0.70 -0.42", "O -0.94 1.41 -1.31 → -0.74 1.54 -1.61", "O -1.86 0.09 0.91 → -1.90 -0.11 1.03", "O -3.22 0.11 -1.31 → -3.11 0.16 -1.21", "O -3.15 2.74 -1.31 → -3.14 2.89 -1.40", "O -3.98 1.47 0.83 → -4.08 1.47 0.89", "O -1.63 2.70 0.83 → -1.54 2.49 0.68", "O 0.99 -1.50 0.87 → 0.98 -1.56 0.83", "O 0.72 1.67 0.89 → 0.83 1.65 0.82", "O 1.49 -0.03 -1.41 → 1.49 0.04 -1.44", "O 1.61 0.14 2.99 → 1.59 0.07 2.96", "O -0.84 -1.29 -1.41 → -0.90 -1.10 -1.28", "O -0.76 -1.42 2.96 → -0.77 -1.39 2.97", "O -0.94 1.44 3.09 → -0.88 1.39 2.96", "Al -2.43 1.42 2.09 → -2.56 1.44 1.89", "Al -2.41 1.40 -2.55 → -2.47 1.56 -2.47", "Al -2.46 -1.45 -0.53 → -2.47 -1.55 -0.46", "Al -0.02 0.02 3.85 → -0.02 0.06 4.12", "Al 0.03 2.86 -0.49 → 0.07 2.83 -0.55", "Al -0.02 -0.03 -2.73 → 0.03 0.07 -2.59", "Al -4.88 2.81 -0.50 → -4.76 2.78 -0.52", "Al 2.39 -1.39 -0.49 → 2.28 -1.27 -0.53", "Al -2.43 4.23 0.03 → -2.40 4.14 -0.06", "Al -4.88 -0.01 0.02 → -4.82 0.02 0.03", "Al 2.36 1.40 1.70 → 2.47 1.42 1.67", "Al 2.35 -1.37 2.20 → 2.43 -1.48 2.14", "Al -0.04 -2.74 1.69 → 0.00 -2.86 1.64", "Al 0.01 2.79 2.22 → 0.05 2.83 2.17", "Al -2.44 -1.34 2.18 → -2.53 -1.40 2.25", "O 3.04 -0.08 0.83 → 3.06 -0.11 0.85", "O -1.64 0.14 -3.57 → -1.66 0.22 -3.53", "O -1.69 -2.56 0.82 → -1.69 -2.64 0.86", "O -4.07 4.00 0.83 → -4.00 3.95 0.82", "O -5.50 1.28 -1.31 → -5.46 1.28 -1.34", "O -3.87 -1.33 0.81 → -3.89 -1.38 0.83", "O -0.99 4.14 -1.31 → -0.97 4.15 -1.31"]}, "run_times": ["r²SCAN single point, in the DFT code, 2 runs (81 atoms): 10 to 11 s each on 16 vCPUs (AMD EPYC).", "HSE06 single point, in the DFT code, 2 runs (81 atoms): 44 to 50 s each on 16 vCPUs (AMD EPYC).", "RPA+ single point on r²SCAN's orbitals, in the DFT code, 2 runs (81 atoms): 456 to 534 s each on 32 vCPUs (AMD EPYC).", "RPA+ single point on HSE06's orbitals, in the DFT code, 2 runs (81 atoms): 618 to 656 s each on 32 vCPUs (AMD EPYC)."]}